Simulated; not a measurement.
{"conductor": "Cu (fcc)", "boundary": "Σ9 (221)[1-10] symmetric tilt boundary", "disorientation_deg": 38.9, "series": ["The resistance of grain boundaries in Cu (fcc): symmetric tilt about [1-10]", "The resistance of grain boundaries in Cu (fcc): the misorientation of the (114) twin, on other planes through [1-10]", "The resistance of the Σ9 (221)[1-10] symmetric tilt boundary in cubic conductors"], "method": "Landauer transmission at zero bias between two semi-infinite perfect crystals, from plane-wave PAW DFT in our DFT code, in r²SCAN, PBEsol and LAK (the meta-GGA of Lebeda, Aschebrock and Kümmel), all on one structure. The junction's potential comes from a slab of 80 atoms, with about 15 Å or more of each crystal, k-points that span 38 Å or more, a Gaussian smearing of 0.1 eV and no search for lower electronic states. The program then solved that slab again with Fermi–Dirac occupations at 300 K, on k-points that it chose for an error of 1% in the resistance (105 inequivalent ones in r²SCAN, where the table of runs counts the first run's). Each crystal's potential comes from a bulk run of its own. The plane waves fade out smoothly around 450 eV in r²SCAN, 360 eV in PBEsol and 570 eV in LAK. The conductance per area, G, is averaged over the electrons' energies at 300 K, with the atoms at rest, and is summed over 659 inequivalent k-points in r²SCAN, which the program refined. With G₁ and G₂ the perfect crystals' ballistic conductances, the specific resistance is 1/G − (1/G₁ + 1/G₂)/2, a formula that takes the arriving electrons' directions to be randomised. 1 fΩ m² is 10⁻¹⁵ Ω m².", "structure_found_by": "The clean boundary is flat, ordered and at 0 K. 1,177 trials on interatomic potentials, ranked by the learned potential PET-MAD, proposed its forms. r²SCAN relaxed the best in a periodic bicrystal, whose boundaries are about 12 Å apart, and this is the lowest that ended soundly, or the simplest that ties with it. It was then set between two perfect crystals at r²SCAN's lattice, which were held at the offset of that bicrystal's grains, and r²SCAN relaxed the 18 Å between them again, in a slab with about 7 Å or more of each.", "tests": "On 15 ordered grain boundaries in 11 conductors, 25 Å of each crystal in the slab changed the resistance by at most 0.5%. Relaxing a region about 10 Å thicker around each of those boundaries changed its resistance by at most 2%. As a second code, SIESTA with TBtrans repeated 200 of our smaller ordered boundaries in PBEsol, on the same structures and by the same formula. Of those, 95 had a guest, and 183 were drawn at random. It gave no result on 2 more. Our DFT code's whole resistance differed from SIESTA's by a median 1.3%, and by at most 20%.", "lab_check": "This method missed its lab check. As a share of what measured polycrystals show for each boundary crossed, which is itself uncertain by up to twofold, the median resistance of clean coincidence boundaries was about 90% in Al, 20% in Cu and 20% in Ni. Against less certain measurements it was about 50% in Au and 80% in Mo. Aluminium's coherent twin resisted 9 times as much as in its one measurement, in each of two programs. Earlier studies by this method missed too, as real boundaries in bulk metals resisted more than the calculated ones.", "results": {"r²SCAN": {"specific_resistance_fOhm_m2": 0.248, "conductance_per_fOhm_m2": 0.8884, "perfect_crystal's_ballistic_conductance_per_fOhm_m2": 1.14, "percent_of_channels_reflected": 22.1, "program's_estimate_of_the_k_sum's_error_in_the_conductance_percent": 0.5}, "PBEsol": {"specific_resistance_fOhm_m2": 0.245, "conductance_per_fOhm_m2": 0.8912, "perfect_crystal's_ballistic_conductance_per_fOhm_m2": 1.14, "percent_of_channels_reflected": 21.9, "program's_estimate_of_the_k_sum's_error_in_the_conductance_percent": 0.5}, "LAK": {"specific_resistance_fOhm_m2": 0.253, "conductance_per_fOhm_m2": 0.8836, "perfect_crystal's_ballistic_conductance_per_fOhm_m2": 1.14, "percent_of_channels_reflected": 22.4, "program's_estimate_of_the_k_sum's_error_in_the_conductance_percent": 0.5}}, "range_across_methods_as_percent_of_their_mean": 3.2, "resistivity_that_one_such_boundary_across_a_line_every_10_nm_would_add_uOhm_cm": {"r²SCAN": 2.48, "PBEsol": 2.45, "LAK": 2.53}, "the_boundary": {"about": "In r²SCAN, for the clean boundary in the periodic bicrystal. A bond joins atoms within 3.05 Å. An atom is disturbed if its neighbours lie, as a root mean square, over a tenth of the shortest bond from their places in either grain.", "lattice_constants_A": [3.576, 3.576, 3.576], "energy_J_m2": 0.876, "excess_volume_A3_per_A2": 0.25, "repeat's_area_A2": 19.2, "the_boundary's_plane_is": "a glide plane", "disturbed_atoms_per_nm2": 41.7, "net_bonds_missing_per_nm2": 31.3, "shortest_distances_A": {"bicrystal": {"Cu–Cu": 2.36}, "bulk": {"Cu–Cu": 2.53}}}, "its_electrons": {"method": "r²SCAN", "percent_reflected_at_0.15_eV_below_the_Fermi_level_at_it_and_0.15_eV_above": [21, 22, 23], "least_and_most_Bader_charge_e": {"between_the_crystals": {"Cu": [-0.05, 0.03]}, "in_the_lower_crystal": {"Cu": 0.0}}}, "structure": {"repeat_in_the_plane_A": [[2.5284, 0.0, 0.0], [0.0, 7.5851, 0.0]], "lower_crystal": {"fills_the_heights_below_A": 3.107, "vectors_A": [[-2.5284, 0.0, 0.0], [0.0, -7.5851, 0.0], [1.2642, 2.107, 0.5959]], "atoms_A": [["Cu", 1.264, 4.635, 5.789]]}, "atoms_between_A": [["Cu", 1.264, 3.794, 3.404], ["Cu", 0.0, 5.902, 3.999], ["Cu", 1.264, 0.419, 4.598], ["Cu", 0.0, 2.527, 5.188], ["Cu", 1.264, 4.643, 5.782], ["Cu", 0.0, 6.739, 6.392], ["Cu", 1.264, 1.257, 6.978], ["Cu", 0.0, 3.384, 7.551], ["Cu", 1.264, 5.481, 8.184], ["Cu", 0.0, 7.572, 8.785], ["Cu", 1.264, 2.122, 9.314], ["Cu", 0.0, 4.24, 9.954], ["Cu", 1.264, 6.295, 10.616], ["Cu", 0.0, 0.88, 11.122], ["Cu", 1.264, 2.929, 11.628], ["Cu", 0.0, 6.721, 12.718], ["Cu", 1.264, 4.673, 13.224], ["Cu", 0.0, 2.502, 13.73], ["Cu", 1.264, 0.448, 14.391], ["Cu", 0.0, 5.915, 15.032], ["Cu", 1.264, 3.779, 15.561], ["Cu", 0.0, 1.689, 16.162], ["Cu", 1.264, 7.176, 16.795], ["Cu", 0.0, 5.05, 17.367], ["Cu", 1.264, 2.947, 17.953], ["Cu", 0.0, 0.851, 18.564], ["Cu", 1.264, 6.319, 19.158], ["Cu", 0.0, 4.212, 19.748], ["Cu", 1.264, 2.11, 20.347], ["Cu", 0.0, 0.001, 20.942]], "upper_crystal": {"fills_the_heights_above_A": 21.239, "vectors_A": [[2.5284, 0.0, 0.0], [0.0, 7.5851, 0.0], [-1.2642, -2.107, 0.5959]], "atoms_A": [["Cu", 1.264, 2.95, 17.961]]}}, "run_times": ["r²SCAN relaxation between two leads, in our DFT code (54 atoms): 12 s on one H200.", "r²SCAN transmission in our DFT code (80 atoms): 88 s on one H200.", "PBEsol transmission in our DFT code (80 atoms): 74 s on one H200.", "LAK transmission in our DFT code (80 atoms): 89 s on one H200."]}